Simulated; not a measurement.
{"formula": "CsAs4F13", "space_group": "I-4", "property": "electric field gradients and quadrupole couplings", "method": {"name": "r²SCAN", "program": "dft", "known_error": "In our tests on 74 crystals, 83 quadrupole couplings of various elements lay typically 10% from the measured ones, and within 25% four times in five, though small ones can be far off."}, "notes": ["The gradients are for atoms at rest. Vzz is the tensor's principal value of largest size. A coupling is the size of eQVzz/h, for the isotope's tabulated quadrupole moment Q (Stone, IAEA, INDC(NDS)-0833, 2021). A site's number counts its element's sites in the structure's order.", "The remaining notes are on the crystal's structure and ground state.", "The gap of a halide in r²SCAN is typically 25 to 35% too narrow, by our tests."], "values": {"sites": {"Cs": {"Vzz_1e21_V_per_m2": -7.17, "asymmetry": 0.0, "isotope": "133Cs", "quadrupole_coupling_size_MHz": 0.595, "highest_NQR_line_MHz": 0.127}, "As": {"Vzz_1e21_V_per_m2": -27.0, "asymmetry": 0.09, "Vzz_axis": "at right angles to c", "isotope": "75As", "quadrupole_coupling_size_MHz": 203, "highest_NQR_line_MHz": 102}, "F1": {"Vzz_1e21_V_per_m2": 2.17, "asymmetry": 0.0}, "F2": {"Vzz_1e21_V_per_m2": 14.7, "asymmetry": 0.09}, "F3": {"Vzz_1e21_V_per_m2": 15.8, "asymmetry": 0.14}, "F4": {"Vzz_1e21_V_per_m2": 16.2, "asymmetry": 0.14}}}, "structure": {"cell": {"a": 9.503, "c": 6.759}, "sites": [["Cs", "2a", 0, 0, 0], ["As", "8g", 0.0137, 0.3055, 0.4844], ["F", "2c", 0, 0.5, 0.25], ["F", "8g", 0.0764, 0.1658, 0.6367], ["F", "8g", 0.0835, 0.6463, 0.9237], ["F", "8g", 0.1141, 0.2409, 0.2885]], "relaxed_in": "r²SCAN", "starting_structure": "a measured one from the Crystallography Open Database"}, "ground_state": {"method": "r²SCAN", "program": "dft", "energy_above_hull_meV_per_atom": 0, "magnetic_order": "none"}, "notes_on_the_results": {"notes": ["Among the atoms of As, Vzz lies along 4 different directions.", "By Löwdin's projections, As's p orbital along the axis of Vzz holds 0.78 electrons, and the two across it 0.47 each on average. These counts move charge from anions to cations, so they compare only between sites with like neighbours, and to about 0.03 electron. In our tests such counts followed large changes of a gradient, but not always those of about 10%."]}, "run_times": {"this_property": ["r²SCAN single point with electric field gradients (18 atoms, 160 k-points): 30 s on 4 vCPUs (AMD EPYC).", "r²SCAN single point (18 atoms, 160 k-points): 34 s on 4 vCPUs (AMD EPYC).", "Together these used 4.3 vCPU-minutes."]}}